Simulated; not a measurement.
{"formula": "Ba7Ca5", "space_group": "C2/m", "property": "plasma frequency and Fermi velocity", "method": {"name": "r²SCAN", "program": "The DFT code and BoltzTraP2 26.3.1", "known_error": "In our tests on 28 metals, its plasma frequencies missed the measured ones by 13% in the median and were mostly too high, most of all in the magnets Fe and FeSn, at 1.7 and 2.6 times the measured."}, "notes": ["BoltzTraP2 interpolated the bands from 1840 irreducible k-points. The sums over the Fermi surface are at 300 K, without spin–orbit coupling. The plasma frequency is Drude's, unscreened. All electrons are taken to have one mean free path λ, which isn't calculated. Correlations that make electrons heavier are left out.", "These are the figures of the magnetic order that is given, and can change much with that order."], "caution": "The crystal's structure or ground state is in some doubt; see the notes after the results.", "structure": {"cell": {"a": 14.603, "b": 6.824, "c": 13.647, "beta": 90.55}, "sites": [["Ba", "2a", 0, 0, 0], ["Ba", "4i", 0.1712, 0, 0.2457], ["Ba", "4i", 0.3372, 0, 0.5018], ["Ba", "4i", 0.4914, 0, 0.2349], ["Ca", "2c", 0, 0, 0.5], ["Ca", "4i", 0.1634, 0, 0.7392], ["Ca", "4i", 0.3145, 0, 0.9824]], "relaxed_in": "r²SCAN", "starting_structure": "a calculated one from the Alexandria database"}, "values": {"plasma_frequency_eV": 1.59, "rms_fermi_velocity_1e5_m_per_s": 2.57, "resistivity_times_mean_free_path_1e-16_ohm_m2": 54.0, "lowest_plasma_frequency_eV": 1.37, "highest_plasma_frequency_eV": 1.74, "resistivity_times_mean_free_path_along_best_axis_1e-16_ohm_m2": 47.4, "resistivity_times_mean_free_path_along_worst_axis_1e-16_ohm_m2": 72.1}, "ground_state": {"method": "r²SCAN", "program": "dft", "energy_above_hull_meV_per_atom": 25, "magnetic_order": "ferromagnetic"}, "notes_on_the_results": {"notes": ["The plasma frequency is 1.74 eV normal to the bc plane, 1.64 along b and 1.37 along c, with a root mean square of 1.59.", "The resistivity times λ is 47.4 × 10⁻¹⁶ Ω m² along b, 48.6 at 2° from the normal to the bc plane and 72.1 at 2° from c, with a harmonic mean of 54.0.", "The mean plasma frequency is 1.04 eV for the majority spin and 1.20 eV for the minority spin, which add in squares. In these sums the two spins have 0.47 and 0.36 states per eV and atom, with root-mean-square velocities of 2.24 and 2.94 × 10⁵ m/s. With one relaxation time, the current's spin polarisation is 14%, in favour of the minority spin.", "The remaining notes are on the crystal's structure and ground state.", "Another structure of this formula, one from Alexandria in space group Cmmm, lies 6 meV per atom below the crystal.", "DFT often gives a metal weak moments that the real one lacks, so this one's may not be real."]}, "run_times": {"this_property": ["r²SCAN single point with band energies, 11 runs (12 atoms, 128 k-points, spin-polarised): from 78 s (bands at 94 k-points) to 5.7 min (bands at 614 k-points) on 16 vCPUs, summing to 25 min.", "BoltzTraP2, band interpolation and Boltzmann transport, 5 runs (12 atoms, 25 bands): from 3 s (42 irreducible k-points) to 18 s (1,840 irreducible k-points) on 4 vCPUs (Intel Xeon), summing to 33 s.", "Together these used 6.8 vCPU-hours."]}}